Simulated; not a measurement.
{"series": "Core levels of the products of the adsorption of chlorinating gases on TiN(111), with a full layer of NH in the places of the next N", "what_changes": "the gas", "about": "These values are gathered from the members' own records, and the series may have further members that aren't given here. A pair of members is compared in the methods that have both. The methods disagree on it if two put it in opposite orders, each by more than any stated margin, and it's otherwise too close to tell if one is within that margin. Signs are counted likewise. A percentage is null where the mean size is within the margin. Agreement between methods doesn't show that they're right.", "quantities": [{"quantity": "Cl 2p3/2 binding energy from the Fermi level, in eV", "methods_and_checks": ["Plane-wave PAW DFT in VASP 6.6.1, as the difference of total energies with and without a core hole, corrected on a surface for the hole's periodic images. Each functional takes the same structure, which r²SCAN+rVV10 in our DFT code relaxed, mostly from a learned potential's proposal. Each element's binding energies are tied to one measured line, so the functionals' agreement on their size shows little, and it's their changes between members that test them. The runs have a frozen core, and on our test molecules r²SCAN's 2p shifts of Al, Si, P and S were on average 6 to 7% larger than all-electron PySCF's, by up to 0.6 eV, and some metals' were off by as large a share or more. A small shift whose initial- and final-state parts nearly cancel can be off by a larger one. A member with unlike atoms of an element gives the sort that its note names. Unless the quantity names an element, that atom can be of another element from one member to the next, as the one that binds comes first. Outside metals each face has its own zero, its vacuum level, so a change of binding energy between faces includes that of their potentials, and spectra wouldn't show it as it stands. Members can differ in their site and coverage, and their own records have the known errors."], "members": [{"member": "HCl", "note": "2p3/2 of Cl (which has no bond to the surface); its sort is unchecked against measurements", "r²SCAN": 197.02, "RPBE": 197.03, "PBEsol": 197.11}, {"member": "Cl2", "note": "2p3/2 of Cl, bonded to Ti of the surface; its sort is unchecked against measurements", "r²SCAN": 198.05, "RPBE": 198.0, "PBEsol": 198.05}], "agreement": {"margin": 0.1, "all methods": {"on_each_member's_sign": {"agree": 2, "disagree": 0}, "on_each_pair's_order": {"agree": 1, "disagree": 0}}, "RPBE against r²SCAN": {"on_each_member's_sign": {"agree": 2, "disagree": 0}, "on_each_pair's_order": {"agree": 1, "disagree": 0}, "mean_difference": -0.02, "mean_absolute_difference_as_percent_of_the_mean_size": 0.0, "mean_absolute_difference_in_changes_between_members_as_percent_of_their_mean_size": 5.8}, "PBEsol against r²SCAN": {"on_each_member's_sign": {"agree": 2, "disagree": 0}, "on_each_pair's_order": {"agree": 1, "disagree": 0}, "mean_difference": 0.045, "mean_absolute_difference_as_percent_of_the_mean_size": 0.0, "mean_absolute_difference_in_changes_between_members_as_percent_of_their_mean_size": 8.7}}}, {"quantity": "shift of the named atom's line from the free molecule's, in eV", "methods_and_checks": ["Plane-wave PAW DFT in VASP 6.6.1, as the difference of total energies with and without a core hole, corrected on a surface for the hole's periodic images. Each functional takes the same structure, which r²SCAN+rVV10 in our DFT code relaxed, mostly from a learned potential's proposal. Each element's binding energies are tied to one measured line, so the functionals' agreement on their size shows little, and it's their changes between members that test them. The runs have a frozen core, and on our test molecules r²SCAN's 2p shifts of Al, Si, P and S were on average 6 to 7% larger than all-electron PySCF's, by up to 0.6 eV, and some metals' were off by as large a share or more. A small shift whose initial- and final-state parts nearly cancel can be off by a larger one. A member with unlike atoms of an element gives the sort that its note names. Unless the quantity names an element, that atom can be of another element from one member to the next, as the one that binds comes first. Outside metals each face has its own zero, its vacuum level, so a change of binding energy between faces includes that of their potentials, and spectra wouldn't show it as it stands. Members can differ in their site and coverage, and their own records have the known errors."], "members": [{"member": "HCl", "note": "2p3/2 of Cl (which has no bond to the surface); counted from free HCl's Cl bonded to H; its sort is unchecked against measurements", "r²SCAN": -7.93, "RPBE": -7.97, "PBEsol": -7.74}, {"member": "Cl2", "note": "2p3/2 of Cl, bonded to Ti of the surface; counted from free Cl2's Cl bonded to Cl; its sort is unchecked against measurements", "r²SCAN": -7.44, "RPBE": -7.45, "PBEsol": -7.31}], "agreement": {"margin": 0.1, "all methods": {"on_each_member's_sign": {"agree": 2, "disagree": 0}, "on_each_pair's_order": {"agree": 1, "disagree": 0}}, "RPBE against r²SCAN": {"on_each_member's_sign": {"agree": 2, "disagree": 0}, "on_each_pair's_order": {"agree": 1, "disagree": 0}, "mean_difference": -0.025, "mean_absolute_difference_as_percent_of_the_mean_size": 0.3, "mean_absolute_difference_in_changes_between_members_as_percent_of_their_mean_size": 6.1}, "PBEsol against r²SCAN": {"on_each_member's_sign": {"agree": 2, "disagree": 0}, "on_each_pair's_order": {"agree": 1, "disagree": 0}, "mean_difference": 0.16, "mean_absolute_difference_as_percent_of_the_mean_size": 2.1, "mean_absolute_difference_in_changes_between_members_as_percent_of_their_mean_size": 12.2}}}, {"quantity": "shift from the substrate's own line, of a surface atom that the species has changed, in eV", "methods_and_checks": ["Plane-wave PAW DFT in VASP 6.6.1, as the difference of total energies with and without a core hole, corrected on a surface for the hole's periodic images. Each functional takes the same structure, which r²SCAN+rVV10 in our DFT code relaxed, mostly from a learned potential's proposal. Each element's binding energies are tied to one measured line, so the functionals' agreement on their size shows little, and it's their changes between members that test them. The runs have a frozen core, and on our test molecules r²SCAN's 2p shifts of Al, Si, P and S were on average 6 to 7% larger than all-electron PySCF's, by up to 0.6 eV, and some metals' were off by as large a share or more. A small shift whose initial- and final-state parts nearly cancel can be off by a larger one. A member with unlike atoms of an element gives the sort that its note names. Unless the quantity names an element, that atom can be of another element from one member to the next, as the one that binds comes first. Outside metals each face has its own zero, its vacuum level, so a change of binding energy between faces includes that of their potentials, and spectra wouldn't show it as it stands. Members can differ in their site and coverage, and their own records have the known errors."], "members": [{"member": "HCl", "note": "1s of surface N bonded to 2 H and 3 Ti; its sort is unchecked against measurements", "r²SCAN": 0.49, "RPBE": 0.4, "PBEsol": 0.29}, {"member": "Cl2", "note": "2p3/2 of surface Ti bonded to 3 N, and to 2 Cl of the species; its sort is unchecked against measurements", "r²SCAN": 1.16, "RPBE": 0.98, "PBEsol": 0.91}], "agreement": {"margin": 0.1, "all methods": {"on_each_member's_sign": {"agree": 2, "disagree": 0}, "on_each_pair's_order": {"agree": 1, "disagree": 0}}, "RPBE against r²SCAN": {"on_each_member's_sign": {"agree": 2, "disagree": 0}, "on_each_pair's_order": {"agree": 1, "disagree": 0}, "mean_difference": -0.135, "mean_absolute_difference_as_percent_of_the_mean_size": 16.4, "mean_absolute_difference_in_changes_between_members_as_percent_of_their_mean_size": 13.4}, "PBEsol against r²SCAN": {"on_each_member's_sign": {"agree": 2, "disagree": 0}, "on_each_pair's_order": {"agree": 1, "disagree": 0}, "mean_difference": -0.225, "mean_absolute_difference_as_percent_of_the_mean_size": 27.3, "mean_absolute_difference_in_changes_between_members_as_percent_of_their_mean_size": 7.5}}}]}